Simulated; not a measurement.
{"film": "amorphous In–Ga oxide (In:Ga = 3:1)", "defect": "an oxygen vacancy", "series": "Oxygen vacancies in amorphous In–Ga oxide (In:Ga = 3:1), from site to site", "method": "Plane-wave PAW DFT in our DFT code, at the one k-point (¼, ¼, ¼) and at the film's own fixed lattice. r²SCAN found the structures, with the middle of a smooth cutoff at 330 eV in the searches and then at 540 eV. HSE06, DD-PBE0 and HISS are single points at those structures, at 510 eV. DD-PBE0 has 1/ε∞ = 0.255 of exact exchange, by the film's calculated ε∞, and HISS is a double range-separated hybrid. An even number of electrons was relaxed without spin, and then tested for a lower magnetic state in r²SCAN, but in the hybrids only at saddles with a narrow gap. \"HSE06, relaxed\" is no single point, but has each structure converged again in HSE06. At each charge DFT relaxed starting structures about the site, and for a full shell that stayed there a learned potential proposed more. The lowest form at the site was taken, which needn't be the lowest in the cell. Where hops were searched, it then settled, step by step, into any lower minimum that it reaches with its electrons kept, either over less than 0.2 eV or, if that minimum is no hop away, by a way no higher than its lowest hop. Values are for the settled form unless they say otherwise. A vacancy lies at that O site of the perfect film which is left over when all O are matched to those by the least movement, so it can move while trapped electrons stay on some of the same metals. An ionised one often settles at another site, and its main level then includes that move. Annealing, which wasn't done, would let an ionised one find lower sites and the glass close up further about it, and so raise its levels. A formation energy has the Fermi level at the conduction edge, counts O from ½O₂ and H from ½H₂ at rest, and has Kumagai and Oba's correction for a charge's images. A level (q/q′) is the Fermi level at which those charges tie. Levels are counted from the same method's conduction edge in the perfect cell, with its atoms at rest, so a negative one is in the gap and a positive one in the band. That edge is at Γ, from a 2×2×2 mesh. Electrons that spread over more than a quarter of the atoms are the band's, and give no value. Atoms' shares and charges, lengths and harmonic wavenumbers are r²SCAN's. A free energy adds the ideal gas and three modes for each atom that comes or goes, and no other change in the film's vibrations or edges. To see whether the glass itself had relaxed, each full shell's form was undone, with any missing O put back in the best of up to 25 holes. A form one hop away wasn't, and may include such a gain. It's the end of one of the lowest few hops, and others may end lower. In, Ga and Zn count as bonded to O within 2.65, 2.35 and 2.5 Å, and to H within 2.45, 2.2 and 2.25. A bond to O is broken or made if it passes that by 0.15 Å on both sides. Coordinates are in Å from the O, the vacant site, the H or the middle of two H.", "film's_making": "The film is modelled by 8 cubic, periodic and stoichiometric cells of 180 atoms, with no surface and no hydrogen of their own. A learned potential cooled each from a melt, at 10 K/ps from 1,900 to 700 K, at no pressure. r²SCAN relaxed the cells to zero pressure, though a cube keeps a shear stress of about 1 GPa, and aged them: it put a vacancy (neutral, and +2) or a proton at each O, or a hydride beside each metal atom, relaxed, undid that and relaxed again, and kept any form that was over 0.04 eV lower with no O–O or metal–metal bond. A wider search can still find lower ones. A sputtered or ALD film isn't made so, and its structure may differ.", "known_errors": "At 34 sites r²SCAN's search was repeated with twice the effort and another seed. Of their 60 forms, 49 kept their energy within 0.05 eV. Seven came out lower, by up to 0.4 eV (about 30% of r²SCAN's gap), and four higher, by up to 0.75. Forms in five compositions were relaxed again in cells eight times as large, in r²SCAN at the lower cutoff and with no new search. Some bare vacancies then gave their electrons to the band, and fell by 0.4 to 1.5 eV (30% of r²SCAN's gap or more), so the small cell can hold forms that a film wouldn't. They were all three neutral ones whose filled level lay within 0.3 eV of the conduction edge, three of 13 from there to 0.7, and seven of nine at +1 within 0.6, but none of 13 deeper forms. With electrons kept at the defect, 39 levels moved by 0.05 eV (root mean square; 4% of that gap), and 81 formation energies by 0.06, but 20 others, in which more than five atoms move over 0.5 Å, by 0.18 (15%). At the same structures, 16 r²SCAN levels differed in VASP by 0.04 eV, and 40 formation energies by 0.07 (root mean squares; 3 and 5% of the gap). From each method's conduction edge, 29 levels lay on average 0.57 eV higher in r²SCAN than in the RPA with G₀W₀'s edge, and 0.40 higher in HSE06 (19 and 14% of G₀W₀'s gap). DD-PBE0's and HISS's differed from the RPA's by 2 and 5% of it (root mean squares), though their gaps are 17% wider. Where the ionised vacancy barely stays at its site, how far it settles depends on the search. ", "lab_check": "We found no measured thermodynamic level or formation energy of this defect in an amorphous film, so those and their trends with composition are unchecked. In crystalline ZnO, each method makes the vacancy deep, with no stable +1 charge, as is observed. Its filled level's depth there was 32% (1.0 eV) less than its absorption peak's energy in HSE06, which misses our bar of 0.8 eV, and 9 to 11% less in DD-PBE0 and HISS. With no bar set, 53 neutral vacancies' filled levels in amorphous InGaZnO₄ were compared with the mean optical depths of states in two sorts of transistor, which were put down to vacancies only by comparison with DFT. On average HSE06's were 17 and 31% too shallow, DD-PBE0's 36 and 13% too deep, and HISS's within 15%. HSE06's gap of amorphous InGaZnO₄ is 21% under measured ones, and DD-PBE0's and HISS's are 8 to 9% over.", "cell": {"atoms": "In54 Ga18 O108", "side_Å": 13.27, "film's_density_g/cm³": 6.51}, "site": "cell 1, site 98 (In2Ga), an O that was chosen at random, apart from its cell's others", "that_O_in_the_perfect_film": {"its_metals_(and_how_many_O_each_has)": "Ga at 1.84 Å (4 O), In at 2.14 Å (5 O), In at 2.17 Å (5 O)", "Bader_charge_e": -1.31, "electron's_potential_energy_over_the_mean_at_O_eV": 0.02, "atoms_within_3.5_Å_xyz": "O 0.00 0.00 0.00; Ga -1.21 1.11 0.84; In 1.15 -1.74 0.49; In 0.71 0.77 -1.90; O 0.34 2.68 -0.94; Ga 1.29 0.87 2.44; O -0.25 1.98 2.13; O 1.47 -2.06 -1.52; O -2.44 -0.09 1.69; O 2.45 -0.51 1.60; O -1.26 0.55 -2.69; O -2.39 2.16 -0.05; O -0.26 -2.89 1.50; O 2.84 0.46 -1.56; O 0.35 -0.55 3.32"}, "cell's_gap_eV": {"r²SCAN": 1.26, "HSE06": 2.26, "DD-PBE0": 3.0, "HISS": 3.22, "HSE06, relaxed": 2.33}, "calculated_static_permittivity_in_the_correction": 15.0, "charges": [{"charge": "+2", "starting_structures": "29, of which 5 went to another place or bonding", "has_settled_at_another_O_site": {"its_metals_(and_how_many_O_each_has)": "Ga at 1.98 Å (5 O), In at 2.11 Å (6 O), In at 2.11 Å (5 O), In at 2.54 Å (6 O)", "Bader_charge_e": -1.29, "electron's_potential_energy_over_the_mean_at_O_eV": -0.06}, "from_the_chosen_site_Å": 2.97, "film's_change": {"furthest_move": "O by 2.91 Å", "move_over_0.5_Å": "5 O and 1 In", "bonds_broken": "3 In–O and 2 Ga–O", "bonds_made": "2 In–O and 1 Ga–O"}, "atoms_within_3.5_Å_xyz": "O -0.07 2.03 -0.39; In -1.42 -1.29 -1.14; Ga -1.32 1.60 0.99; In 1.58 1.14 -1.26; O 0.69 -0.27 2.21; O -1.94 -0.08 1.45; O 0.24 -2.40 -0.54; In 1.24 -2.10 1.32; O -2.40 0.49 -1.56; O 2.73 0.91 0.82; Ga 1.60 1.36 2.31; O -0.17 2.31 2.30; O 0.42 0.87 -3.21; O 2.58 -0.31 -2.30", "formation_energy_eV": {"r²SCAN": 2.44, "HSE06": 2.52, "DD-PBE0": 3.19, "HISS": 3.56, "HSE06, relaxed": 2.62}, "of_which_the_images'_correction_in_r²SCAN_eV": 0.32, "a_lower_form_one_hop_away": {"hop": "the vacancy moves", "barrier_in_r²SCAN_eV": 0.48, "formation_energy_eV": {"r²SCAN": 1.79, "HSE06": 1.83, "DD-PBE0": 2.49, "HISS": 2.81, "HSE06, relaxed": 1.91}}, "formation_energy_at_the_chosen_site,_before_it_settles_eV": {"r²SCAN": 3.69, "HSE06": 3.9, "DD-PBE0": 4.59, "HISS": 5.23, "HSE06, relaxed": 3.99}}, {"charge": "+1", "starting_structures": "3, of which 1 gave electrons to the conduction band", "trapped_electrons": {"of_the_highest_filled_level": "Ga with 3 O has 20% (and gains 0.36 e), In with 4 O has 5% (and gains 0.12 e), In with 4 O has 4% (and gains 0.13 e)", "closest_of_those_metals": "Ga–In at 3.58 Å, against 3.36 in the perfect film"}, "film's_change": {"furthest_move": "O by 0.62 Å", "move_over_0.5_Å": "1 O and 1 In", "bonds_broken": "2 In–O", "bonds_made": "1 In–O"}, "trapped_electrons'_Kohn–Sham_level_eV": {"r²SCAN": -0.08, "HSE06": -0.37, "DD-PBE0": -1.0, "HISS": -0.72, "HSE06, relaxed": -0.69}, "formation_energy_eV": {"r²SCAN": 4.13, "HSE06": 4.16, "DD-PBE0": 4.54, "HISS": 5.08, "HSE06, relaxed": 4.18}, "of_which_the_images'_correction_in_r²SCAN_eV": 0.08}, {"charge": "0", "starting_structures": "31, of which 4 gave electrons to the conduction band", "trapped_electrons": {"of_the_highest_filled_level": "Ga with 3 O has 24% (and gains 0.73 e), In with 4 O has 9% (and gains 0.29 e), In with 4 O has 6% (and gains 0.18 e)", "closest_of_those_metals": "Ga–In at 3.24 Å, against 3.36 in the perfect film"}, "film's_change": {"furthest_move": "Ga by 0.22 Å"}, "atoms_within_3.5_Å_xyz": "Ga -1.08 0.98 0.71; In 1.07 -1.65 0.48; In 0.74 0.76 -1.96; O 1.37 -1.94 -1.54; O 0.39 2.65 -0.95; O -0.23 1.94 2.07; O 2.35 -0.41 1.55; O -2.43 -0.10 1.67; Ga 1.28 0.90 2.51; O -1.25 0.51 -2.66; O -2.33 2.12 -0.05; O -0.27 -2.86 1.53; O 2.84 0.49 -1.56; O 0.35 -0.53 3.39", "trapped_electrons'_Kohn–Sham_level_eV": {"r²SCAN": -0.42, "HSE06": -0.86, "DD-PBE0": -1.52, "HISS": -1.3, "HSE06, relaxed": -0.95}, "formation_energy_eV": {"r²SCAN": 4.2, "HSE06": 4.04, "DD-PBE0": 4.07, "HISS": 4.56, "HSE06, relaxed": 4.03}}], "level_(+2/0)_from_the_conduction_edge_eV": {"r²SCAN": 0.88, "HSE06": 0.76, "DD-PBE0": 0.44, "HISS": 0.5, "HSE06, relaxed": 0.71}, "that_level_with_the_lower_forms_one_hop_away_eV": {"r²SCAN": 1.21, "HSE06": 1.1, "DD-PBE0": 0.79, "HISS": 0.88, "HSE06, relaxed": 1.06}, "stable_charge_at_the_conduction_edge,_before_any_hop": {"r²SCAN": "+2", "HSE06": "+2", "DD-PBE0": "+2", "HISS": "+2", "HSE06, relaxed": "+2"}, "those_methods_agree_on_it": true, "levels_with_every_charge_at_the_chosen_site_eV": {"(+2/0)": {"r²SCAN": 0.25, "HSE06": 0.07, "DD-PBE0": -0.26, "HISS": -0.33, "HSE06, relaxed": 0.02}, "(+2/+1)": {"r²SCAN": 0.44, "HSE06": 0.26, "DD-PBE0": -0.05, "HISS": -0.15, "HSE06, relaxed": 0.19}, "(+1/0)": {"r²SCAN": 0.07, "HSE06": -0.13, "DD-PBE0": -0.46, "HISS": -0.52, "HSE06, relaxed": -0.15}}, "correlation_energy_U_there,_the_second_electron's_level_less_the_first's_eV": {"r²SCAN": -0.37, "HSE06": -0.39, "DD-PBE0": -0.41, "HISS": -0.37, "HSE06, relaxed": -0.34}, "repeats": [{"method": "Exact exchange with RPA correlation in our DFT code, on r²SCAN's orbitals, with a screening cutoff of 200 eV and at the same k-point and structures. The program warns of so coarse a mesh, but in one InGaZnO₄ cell a 2×2×2 one moved a level and two barriers by under 0.01 eV (about 1% of a barrier). The gap and the edge are G₀W₀'s, on r²SCAN, with a 2×2×2 mesh and a screening cutoff of 100 eV, and the images' correction is r²SCAN's.", "cell's_gap_eV": 2.53, "level_(+2/0)_from_the_conduction_edge_eV": 0.44}], "notes": ["At charge +1, in r²SCAN and HSE06, the highest filled level lies over the conduction edge or within 0.6 eV of it, so in a larger cell the band may take its electrons."], "note_on_the_runs": "A run of rough relaxations has up to four, with the time of all and the steps of the longest.", "run_times": ["rough r²SCAN relaxations of a search, in our DFT code, 36 runs (179 to 180 atoms): 58 to 790 s each on 8 vCPUs (AMD EPYC, Intel Xeon).", "relaxations with a learned potential, and not DFT, 2 runs (179 atoms): 7 to 9 s each on one shared H100.", "r²SCAN relaxation and single point, in our DFT code, 4 runs (179 atoms): 178 to 382 s each on 8 vCPUs (AMD EPYC).", "single points in HSE06, DD-PBE0, HISS, with the search for lower states, in our DFT code, 5 runs (179 to 180 atoms): 38 to 77 s each on one H200.", "HSE06 relaxation and single point, in our DFT code, 5 runs (179 to 180 atoms): 20 to 39 s each on one H200.", "the molecule O₂ in each method, in our DFT code (2 atoms): 43 s on one H200.", "r²SCAN force constants by finite differences, in our DFT code (180 atoms): 273 s on 8 vCPUs (AMD EPYC).", "single point with r²SCAN, then GW, in our DFT code (180 atoms): 39 s on one H200.", "single point with r²SCAN, then the RPA, in our DFT code, 2 runs (179 atoms): 98 to 107 s each on one H200.", "rough r²SCAN relaxations of a search, in our DFT code (180 atoms): 10 s on one H200.", "r²SCAN relaxation and single point, in our DFT code (180 atoms): 19 s on one H200.", "single points in r²SCAN, HSE06, DD-PBE0, HISS, with the search for lower states, in our DFT code (180 atoms): 139 s on one H200.", "single points in HSE06, with the search for lower states, in our DFT code (180 atoms): 42 s on one H200."]}